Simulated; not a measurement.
{"material": "amorphous SiO₂/largely crystalline HfO₂ with an oxide layer of 75% Ge and 25% Pm", "family": "dipole layers between amorphous silica and largely crystalline hafnia", "design": {"dopant": "Ge", "codopant": "Pm", "share": 25}, "added_cations_1e14_per_cm2": {"Ge": 5.44, "Pm": 1.81}, "method": "Learned potentials made this structure. NEP89 quenched the two films, and PET-MAD relaxed them, and then, with every mass set to 25 u, melted the middle of the stack at 5000 K, held it at 3200 K for 4.5 ps, cooled it to 1400 K in 9 ps and then to 100 K, and relaxed it. r²SCAN in our DFT code at 500 eV (PAW, Γ point, dipole correction) then relaxed it for up to 12 steps, towards 0.12 eV/Å. Atoms tagged 0 stayed where the potentials put them, and those tagged 2 moved as one body. The undoped stacks' and crystalline oxides' values were calculated beforehand in our DFT code, with the same PAW files. A threshold shift is the vacuum step of a blank, which is the same stack with a layer of HfO₂, less this stack's. The learned potential is poor for open 4f shells, so it melted La in place of Pm, and only the DFT relaxation tells the two apart. There Pm is trivalent, with its 4f electrons held in the core, so their levels are left out of the gap.", "check_against_measurements": "This method missed its check: for six elements, differences between mean shifts were 0.32 V off, where 0.25 was allowed and predicting no change gives 0.44. That supports a large change's direction, and not its size. The other quantities are unchecked. No measured shift was compared for Ge. No measured shift was compared for Pm.", "limits": "There is no silicon channel, gate metal or fixed charge, and the layer was put at the interface by hand. The potentials have no explicit long-range electrostatics. PET-MAD's energies favour large dipoles more than r²SCAN's do, so it probably exaggerates differences between layers. The slab's free faces can set its gap. The melt's height is fixed by an assumed volume for each oxide, which the added thickness mostly repeats.", "note": "This is one small glass. Its step scatters from glass to glass by 0.6 to 1.2 V, depending on the layer, so only the mean of many is a prediction. A state's shares are as our DFT code divides it among the atoms, and another division would give other shares.", "caution": "Some of these results are doubtful; see the notes after them.", "zero_of_the_shifts": "The blank only adds HfO₂ to HfO₂, which should shift nothing, yet its vacuum step lies 0.26 ± 0.05 V from that of the stack with no layer, for an unknown cause. So the zero of these shifts is unsure by about that much, and those from the blank were mostly more negative than the measured ones. This layer's mean shift is negative from the blank and positive from the stack with no layer, so the calculation doesn't show which way it moves a threshold.", "threshold_shift_of_all_cells_V": {"mean": -0.128, "standard_error": 0.075, "cells": 126, "mean_from_the_stack_with_no_layer": 0.147}, "r2SCAN": {"vacuum_step_hafnia_less_silica_eV": -1.809, "slab_gap_eV": 4.172, "highest_filled_state_shares": {"O": 0.95, "Si": 0.0, "Hf": 0.02, "Ge": 0.01, "Pm": 0.01}, "lowest_empty_state_shares": {"O": 0.61, "Si": 0.02, "Hf": 0.12, "Ge": 0.24, "Pm": 0.01}, "threshold_shift_V": 0.387, "largest_force_left_eV_per_angstrom": 0.092, "dopants": {"Ge": {"effective_coordination_number": 4.22, "oxygen_bond_angstrom": 1.773, "share_of_its_oxygens_on_Si": 0.17, "share_of_its_oxygens_on_Hf": 0.65}, "Pm": {"effective_coordination_number": 4.41, "oxygen_bond_angstrom": 2.29, "share_of_its_oxygens_on_Si": 0.33, "share_of_its_oxygens_on_Hf": 0.78}}, "Si_O_Si_bridges": 43, "oxygens_on_one_Si": 10, "O_O_bonds": 0}, "structure_from_the_learned_potentials": {"cell_angstrom": [10.5, 10.5, 29.0], "elements": "O O Si O O O O O O Si Si O Si Si Si O O O Si O O O Si O O O Si Si O O Si O O O Si O Si O O Si O O O O O Si O Si O Si Si O O Si Si Si O O O O O Si O O O O Si Si O O O O Hf Hf O Hf O O Hf O Hf O O Hf Hf O Hf O Hf O O O O O O Hf O O O O O Hf O Hf O O Hf Hf O O Hf O O O O O O O O O Hf O O O O Hf O O Hf Hf Hf O O Hf O Hf Hf O O O O O Hf O O O O O Ge O Ge O Ge O Ge Pm O O Ge Ge O O O O O Pm O", "tags": "10000100011111010100010000011110100100011101110110011100100100010010101011121212111122212122221111112211112121212221212212112212111122222222112211111111111111111111111", "positions_angstrom": [[5.48, 4.304, 10.076], [2.27, 1.735, 8.276], [4.449, 5.534, 6.079], [8.019, 7.15, 5.086], [8.524, 3.012, 6.311], [10.022, 5.323, 10.248], [5.318, 6.712, 5.338], [0.569, 9.319, 8.526], [6.514, 10.289, 7.576], [2.664, 0.724, 9.498], [0.776, 7.654, 12.205], [5.912, 8.703, 9.714], [0.509, 2.886, 12.463], [0.683, 0.129, 11.894], [6.81, 8.898, 8.394], [9.555, 0.121, 11.866], [5.598, 1.404, 5.713], [8.339, 9.033, 9.002], [6.651, 0.181, 5.978], [6.735, 7.722, 7.284], [9.37, 0.597, 7.73], [4.182, 1.833, 13.081], [8.494, 4.187, 7.423], [1.124, 5.967, 8.202], [9.398, 8.479, 6.777], [2.342, 7.92, 7.055], [1.857, 1.486, 6.689], [9.547, 3.791, 10.051], [3.754, 1.456, 10.408], [1.914, 6.639, 12.756], [6.559, 3.581, 11.099], [7.057, 4.287, 8.124], [3.962, 5.036, 12.623], [2.818, 5.676, 5.985], [5.484, 4.293, 8.468], [1.696, 3.954, 12.788], [4.62, 2.615, 6.211], [8.17, 0.663, 5.542], [8.886, 5.684, 7.007], [5.88, 8.889, 11.34], [9.892, 7.163, 12.934], [7.367, 9.057, 11.996], [1.88, 10.378, 6.457], [5.268, 7.558, 11.995], [0.093, 2.889, 10.901], [0.91, 6.034, 9.81], [4.791, 5.529, 7.674], [2.475, 5.254, 12.118], [5.009, 10.172, 11.75], [1.972, 9.331, 7.69], [1.638, 6.504, 6.735], [8.068, 3.514, 10.554], [1.061, 1.405, 12.869], [9.482, 3.339, 14.96], [9.27, 1.555, 6.407], [6.573, 7.714, 5.664], [0.756, 7.467, 10.575], [0.367, 1.914, 6.13], [4.869, 4.063, 5.479], [6.104, 2.056, 11.299], [4.868, 2.918, 7.813], [9.285, 6.987, 6.125], [3.149, 9.836, 8.682], [7.46, 1.013, 13.692], [9.59, 3.572, 8.451], [6.321, 9.27, 5.192], [4.739, 1.268, 11.7], [9.541, 9.507, 8.033], [1.408, 0.381, 10.481], [3.066, 2.214, 5.892], [2.177, 5.274, 10.52], [0.346, 6.641, 5.734], [4.771, 4.337, 19.709], [8.634, 4.352, 19.85], [8.859, 9.216, 14.421], [3.141, 0.738, 22.377], [5.564, 5.143, 18.029], [8.391, 9.83, 21.898], [4.48, 9.398, 19.925], [6.64, 7.425, 23.911], [1.349, 9.66, 19.761], [1.167, 8.154, 17.819], [2.022, 6.244, 15.736], [7.102, 1.444, 15.641], [10.141, 5.986, 22.388], [3.137, 4.612, 23.861], [8.394, 3.321, 23.484], [0.396, 3.953, 15.557], [4.892, 8.573, 23.482], [6.47, 5.706, 20.268], [1.392, 7.102, 22.095], [4.89, 1.857, 22.091], [4.891, 7.104, 22.093], [3.139, 9.862, 23.845], [9.233, 9.299, 17.845], [8.63, 9.76, 19.722], [2.874, 8.401, 19.988], [10.263, 8.432, 20.073], [10.113, 0.459, 20.258], [10.257, 3.327, 19.654], [10.139, 7.424, 23.911], [3.141, 5.985, 22.388], [6.692, 0.302, 20.115], [1.336, 4.573, 19.717], [7.955, 7.798, 19.387], [10.108, 5.871, 20.244], [6.64, 5.988, 22.385], [3.156, 1.501, 18.156], [10.145, 2.172, 23.904], [4.965, 2.381, 18.818], [8.391, 8.576, 23.483], [1.469, 0.397, 18.165], [8.396, 4.58, 21.905], [1.395, 1.856, 22.086], [1.386, 9.828, 21.897], [2.746, 3.34, 19.024], [6.643, 9.868, 23.854], [3.195, 5.521, 20.232], [4.896, 9.829, 21.899], [10.146, 4.614, 23.862], [9.817, 7.249, 18.525], [3.141, 2.168, 23.911], [5.109, 5.415, 14.968], [1.146, 9.198, 12.485], [4.887, 4.578, 21.905], [4.89, 3.321, 23.486], [5.948, 3.037, 15.858], [6.642, 4.615, 23.856], [5.433, 8.828, 16.907], [5.69, 6.018, 13.133], [6.608, 5.107, 16.163], [8.253, 5.561, 18.241], [8.39, 7.105, 22.094], [10.143, 0.737, 22.378], [6.641, 2.175, 23.907], [1.391, 8.572, 23.482], [6.641, 0.739, 22.379], [3.144, 7.422, 23.914], [10.14, 9.866, 23.853], [8.392, 1.856, 22.091], [0.555, 5.515, 17.958], [3.799, 8.174, 16.194], [1.394, 3.321, 23.484], [1.391, 4.577, 21.903], [7.363, 6.662, 14.296], [6.626, 4.485, 12.422], [1.309, 9.055, 15.235], [7.016, 3.145, 19.92], [6.705, 6.658, 18.72], [7.59, 1.293, 17.712], [2.093, 7.953, 16.28], [5.452, 7.987, 18.876], [8.92, 7.431, 14.367], [9.742, 6.811, 15.891], [8.262, 10.177, 12.974], [0.052, 10.472, 16.355], [9.21, 1.858, 15.566], [8.288, 4.29, 15.421], [6.566, 1.72, 19.017], [0.509, 5.553, 16.202], [3.118, 0.507, 20.245], [6.693, 7.136, 16.896], [2.912, 1.968, 16.314], [9.721, 3.28, 13.359], [4.521, 10.302, 18.09], [3.722, 3.273, 14.672], [6.224, 10.21, 15.808]]}, "structure_after_r2SCAN": {"cell_angstrom": [10.5, 10.5, 29.0], "elements": "O O Si O O O O O O Si Si O Si Si Si O O O Si O O O Si O O O Si Si O O Si O O O Si O Si O O Si O O O O O Si O Si O Si Si O O Si Si Si O O O O O Si O O O O Si Si O O O O Hf Hf O Hf O O Hf O Hf O O Hf Hf O Hf O Hf O O O O O O Hf O O O O O Hf O Hf O O Hf Hf O O Hf O O O O O O O O O Hf O O O O Hf O O Hf Hf Hf O O Hf O Hf Hf O O O O O Hf O O O O O Ge O Ge O Ge O Ge Pm O O Ge Ge O O O O O Pm O", "tags": "10000100011111010100010000011110100100011101110110011100100100010010101011121212111122212122221111112211112121212221212212112212111122222222112211111111111111111111111", "positions_angstrom": [[5.502, 4.271, 10.081], [2.27, 1.735, 8.276], [4.449, 5.534, 6.079], [8.019, 7.15, 5.086], [8.524, 3.012, 6.311], [10.041, 5.322, 10.252], [5.318, 6.712, 5.338], [0.569, 9.319, 8.526], [6.514, 10.289, 7.576], [2.68, 0.724, 9.483], [0.854, 7.655, 12.155], [5.899, 8.702, 9.698], [0.552, 2.863, 12.444], [0.728, 0.112, 11.858], [6.81, 8.898, 8.394], [9.605, 0.065, 11.831], [5.598, 1.404, 5.713], [8.338, 9.033, 9.001], [6.651, 0.181, 5.978], [6.735, 7.722, 7.284], [9.37, 0.597, 7.73], [4.271, 1.847, 13.021], [8.494, 4.187, 7.423], [1.124, 5.967, 8.202], [9.398, 8.479, 6.777], [2.342, 7.92, 7.055], [1.857, 1.486, 6.689], [9.573, 3.788, 10.049], [3.784, 1.428, 10.388], [1.967, 6.62, 12.716], [6.582, 3.497, 11.072], [7.057, 4.287, 8.124], [3.992, 4.998, 12.58], [2.818, 5.676, 5.985], [5.484, 4.293, 8.468], [1.737, 3.929, 12.792], [4.62, 2.615, 6.211], [8.17, 0.663, 5.542], [8.886, 5.684, 7.007], [5.891, 8.868, 11.32], [9.952, 7.182, 12.857], [7.387, 9.056, 11.946], [1.88, 10.378, 6.457], [5.327, 7.509, 11.952], [0.131, 2.888, 10.885], [0.937, 6.009, 9.802], [4.791, 5.529, 7.674], [2.5, 5.221, 12.093], [5.005, 10.125, 11.767], [1.972, 9.331, 7.69], [1.638, 6.504, 6.735], [8.099, 3.516, 10.56], [1.086, 1.379, 12.847], [9.538, 3.266, 14.935], [9.27, 1.555, 6.407], [6.573, 7.714, 5.664], [0.826, 7.453, 10.533], [0.367, 1.914, 6.13], [4.869, 4.063, 5.479], [6.169, 1.95, 11.184], [4.868, 2.918, 7.813], [9.285, 6.987, 6.125], [3.149, 9.836, 8.682], [7.517, 1.047, 13.604], [9.59, 3.572, 8.451], [6.321, 9.27, 5.192], [4.787, 1.226, 11.655], [9.541, 9.507, 8.033], [1.409, 0.411, 10.442], [3.066, 2.214, 5.892], [2.191, 5.215, 10.499], [0.346, 6.641, 5.734], [4.693, 4.383, 19.541], [8.567, 4.393, 19.676], [8.846, 9.204, 14.366], [3.06, 0.766, 22.204], [5.491, 5.192, 17.871], [8.31, 9.857, 21.725], [4.412, 9.476, 19.744], [6.559, 7.452, 23.739], [1.293, 9.706, 19.571], [1.107, 8.202, 17.631], [2.031, 6.25, 15.62], [7.132, 1.508, 15.543], [10.06, 6.013, 22.215], [3.056, 4.639, 23.689], [8.313, 3.349, 23.312], [0.415, 3.921, 15.543], [4.811, 8.6, 23.31], [6.39, 5.764, 20.099], [1.311, 7.129, 21.923], [4.808, 1.884, 21.919], [4.81, 7.132, 21.921], [3.058, 9.89, 23.672], [9.156, 9.315, 17.658], [8.564, 9.8, 19.538], [2.823, 8.455, 19.802], [10.201, 8.482, 19.888], [10.044, 0.494, 20.073], [10.173, 3.362, 19.478], [10.058, 7.452, 23.738], [3.06, 6.012, 22.216], [6.608, 0.343, 19.962], [1.27, 4.591, 19.561], [7.915, 7.812, 19.23], [10.019, 5.901, 20.079], [6.559, 6.016, 22.212], [3.09, 1.565, 17.949], [10.064, 2.199, 23.732], [4.885, 2.42, 18.691], [8.31, 8.603, 23.31], [1.419, 0.422, 17.933], [8.315, 4.608, 21.732], [1.314, 1.883, 21.913], [1.305, 9.855, 21.725], [2.673, 3.38, 18.86], [6.562, 9.895, 23.682], [3.113, 5.561, 20.071], [4.815, 9.856, 21.726], [10.065, 4.641, 23.69], [9.762, 7.284, 18.35], [3.06, 2.196, 23.739], [5.148, 5.431, 14.883], [1.252, 9.191, 12.405], [4.806, 4.605, 21.733], [4.809, 3.348, 23.314], [5.911, 3.052, 15.761], [6.56, 4.642, 23.684], [5.393, 8.898, 16.738], [5.746, 5.952, 13.051], [6.65, 5.124, 16.085], [8.165, 5.568, 18.037], [8.308, 7.132, 21.921], [10.062, 0.764, 22.206], [6.56, 2.202, 23.735], [1.31, 8.599, 23.31], [6.56, 0.766, 22.207], [3.062, 7.449, 23.741], [10.059, 9.893, 23.68], [8.311, 1.883, 21.919], [0.528, 5.561, 17.838], [3.762, 8.25, 16.013], [1.313, 3.348, 23.311], [1.31, 4.604, 21.73], [7.443, 6.573, 14.18], [6.603, 4.321, 12.452], [1.218, 9.019, 15.05], [6.937, 3.2, 19.774], [6.638, 6.719, 18.558], [7.568, 1.34, 17.615], [2.062, 7.978, 16.105], [5.425, 8.082, 18.719], [8.958, 7.426, 14.267], [9.729, 6.768, 15.79], [8.283, 10.18, 12.914], [-0.005, 10.394, 16.228], [9.298, 1.767, 15.51], [8.281, 4.132, 15.4], [6.489, 1.769, 18.878], [0.53, 5.548, 16.09], [3.025, 0.554, 20.072], [6.635, 7.195, 16.735], [2.952, 2.13, 16.147], [9.76, 3.253, 13.334], [4.468, 10.371, 17.908], [3.877, 3.331, 14.535], [6.232, 10.29, 15.692]]}, "notes_on_the_results": {"known_limit": "Where our DFT code holds a lanthanide's 4f shell in the core, it uses pslibrary's PAW files with an added f projector. That projector was set by agreement with VASP, so a repeat in VASP isn't wholly independent. "}, "run_times": ["melt and quench of 2 cells with the learned potential PET-MAD, 64 runs (167 atoms): 2,065 to 4,726 s each on 4 vCPUs (AMD EPYC, Intel Xeon).", "r²SCAN relaxation in our DFT code, 127 runs (167 atoms): 105 to 1,175 s each on 16 vCPUs (AMD EPYC, Intel Xeon).", "HSE06 single point in our DFT code, 4 runs (167 atoms): 451 to 855 s each on 16 vCPUs (AMD EPYC)."]}